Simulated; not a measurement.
{"formula": "Zn3P2", "space_group": "P4_2/nmc", "property": "the elastic constants, and the bulk, shear and Young's moduli, in a hybrid", "method": {"name": "small strains in a hybrid, starting from the crystal as relaxed in B3LYP", "program": "dft", "run_in": "B3LYP", "in_general": "The crystal is strained slightly along each independent direction, in the hybrid that relaxed it and its own magnetic order. Each cell's atoms are relaxed on a coarse k-mesh, and r²SCAN's change of stress on a fine one corrects for that, except in a magnetic or correlated insulator, or where a strain nearly closes r²SCAN's gap. The moduli are Hill's means at 0 K. The DFT code relaxes the crystal and each strained cell's atoms, and gives the stresses. Our own scripts combine them and fit the constants."}, "values": {"bulk_modulus_in_GPa": null, "shear_modulus_in_GPa": null, "Young's_modulus_in_GPa": null}, "structure": {"origin_choice": 2, "cell": {"a": 8.24, "c": 11.679}, "sites": [["Zn", "8g", 0.25, 0.0422, 0.1413], ["Zn", "8g", 0.25, 0.503, 0.4093], ["Zn", "8g", 0.25, 0.5414, 0.8505], ["P", "4c", 0.75, 0.25, 0.0084], ["P", "4d", 0.25, 0.25, 0.5005], ["P", "8f", 0.0058, 0.9942, 0.25]], "relaxed_in": "B3LYP", "starting_structure": "a measured one from the Crystallography Open Database"}, "notes_on_the_results": {"notes": ["There are no elastic constants in B3LYP. The strained cells are first relaxed in r²SCAN, from the hybrid's structure. There a strain of about 1% moves atoms by up to 0.19 Å, too far for the stresses to be taken as linear in it. So in that functional, and at that lattice, the crystal is very soft along that motion, or unstable."]}, "run_times": {"this_calculation": ["r²SCAN relaxation in a fixed cell for the elastic constants, 5 runs (40 atoms, 64 k-points): from 2.2 min (5 steps) to 6.4 min (11 steps) on 16 vCPUs, summing to 20 min."]}}